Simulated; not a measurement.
{"material": "amorphous SiO₂/largely crystalline HfO₂ with an oxide layer of 75% Yb and 25% Ba", "family": "dipole layers between amorphous silica and largely crystalline hafnia", "design": {"dopant": "Ba", "codopant": "Yb", "share": 75}, "added_cations_1e14_per_cm2": {"Ba": 1.81, "Yb": 5.44}, "method": "Learned potentials made this structure. NEP89 quenched the two films, and PET-MAD relaxed them, and then, with every mass set to 25 u, melted the middle of the stack at 5000 K, held it at 3200 K for 4.5 ps, cooled it to 1400 K in 9 ps and then to 100 K, and relaxed it. r²SCAN in VASP at 420 eV (PAW, Γ point, dipole correction) then relaxed it for up to 12 steps, towards 0.12 eV/Å. Atoms tagged 0 stayed where the potentials put them, and those tagged 2 moved as one body. A threshold shift is the vacuum step of a blank, which is the same stack with a layer of HfO₂, less this stack's. The learned potential is poor for open 4f shells, so it melted Lu in place of Yb, and only the DFT relaxation tells the two apart. There Yb is trivalent, with its 4f electrons held in the core, so their levels are left out of the gap. Our DFT code has no PAW file of Eu, Gd or Yb with 4f in the core, so VASP calculated these cells. The undoped ones are our DFT code's.", "check_against_measurements": "This method missed its check: for six elements, differences between mean shifts were 0.32 V off, where 0.25 was allowed and predicting no change gives 0.44. That supports a large change's direction, and not its size. The other quantities are unchecked. No measured shift was compared for Ba. No measured shift was compared for Yb.", "limits": "There is no silicon channel, gate metal or fixed charge, and the layer was put at the interface by hand. The potentials have no explicit long-range electrostatics. PET-MAD's energies favour large dipoles more than r²SCAN's do, so it probably exaggerates differences between layers. The slab's free faces can set its gap. The melt's height is fixed by an assumed volume for each oxide, which the added thickness mostly repeats.", "note": "This is one small glass. Its step scatters from glass to glass by 0.6 to 1.2 V, depending on the layer, so only the mean of many is a prediction. A state's shares are of its weight inside VASP's PAW spheres, and another division would give other shares.", "zero_of_the_shifts": "The blank only adds HfO₂ to HfO₂, which should shift nothing, yet its vacuum step lies 0.26 ± 0.05 V from that of the stack with no layer, for an unknown cause. So the zero of these shifts is unsure by about that much, and those from the blank were mostly more negative than the measured ones.", "threshold_shift_of_all_cells_V": {"mean": -0.688, "standard_error": 0.084, "cells": 128, "mean_from_the_stack_with_no_layer": -0.423}, "r2SCAN": {"vacuum_step_hafnia_less_silica_eV": -1.338, "slab_gap_eV": 3.596, "highest_filled_state_shares": {"O": 0.89, "Si": 0.0, "Hf": 0.03, "Yb": 0.08, "Ba": 0.0}, "lowest_empty_state_shares": {"O": 0.14, "Si": 0.0, "Hf": 0.86, "Yb": 0.0, "Ba": 0.0}, "threshold_shift_V": -0.516, "largest_force_left_eV_per_angstrom": 0.187, "dopants": {"Ba": {"effective_coordination_number": 5.55, "oxygen_bond_angstrom": 2.686, "share_of_its_oxygens_on_Si": 0.54, "share_of_its_oxygens_on_Hf": 0.54}, "Yb": {"effective_coordination_number": 5.16, "oxygen_bond_angstrom": 2.195, "share_of_its_oxygens_on_Si": 0.52, "share_of_its_oxygens_on_Hf": 0.48}}, "Si_O_Si_bridges": 41, "oxygens_on_one_Si": 14, "O_O_bonds": 0}, "structure_from_the_learned_potentials": {"cell_angstrom": [10.5, 10.5, 29.0], "elements": "O O O O O O O O O O Si O O Si O Si O Si Si Si O O Si O Si Si O O O O O O O O O Si Si Si Si O O O O Si Si Si Si O O O O O O Si O Si Si Si O Si Si O O O Si O O O O O O O Hf O O Hf O O O Hf Hf O Hf O Hf Hf Hf Hf O Hf O O Hf O O O Hf Hf Hf O O O O O O O O O O O O Hf Hf O Hf Hf O O O Hf O O Hf O O O O O Hf O O O O O O Hf O O Hf O O O O Hf O O Yb Yb Ba O Yb Yb Yb O Yb O O O O O Ba O O", "tags": "0000001010011001100101110011100000010111111100110101001010111010101111111112112222111122112121221122222111122212112212111111212121221221221122221111111111111111111", "positions_angstrom": [[5.554, 1.892, 6.122], [6.562, 4.452, 5.614], [10.26, 9.547, 7.56], [0.335, 1.472, 8.679], [4.855, 10.169, 7.487], [3.696, 0.195, 5.146], [8.925, 2.617, 12.016], [0.95, 10.071, 5.233], [0.901, 8.182, 14.944], [6.982, 8.707, 7.588], [5.445, 3.518, 6.417], [5.248, 9.303, 12.508], [3.745, 3.267, 11.032], [2.313, 3.588, 6.05], [0.058, 5.784, 7.825], [3.514, 7.3, 9.547], [2.58, 5.19, 12.352], [0.138, 5.9, 6.211], [1.889, 1.726, 8.282], [4.916, 0.946, 17.112], [4.656, 7.613, 8.392], [1.675, 4.644, 9.839], [3.767, 9.386, 11.92], [6.938, 1.429, 10.818], [2.177, 0.62, 5.606], [10.296, 10.442, 8.888], [6.714, 3.969, 11.85], [6.245, 1.654, 17.86], [0.214, 9.785, 10.327], [8.821, 9.131, 5.529], [3.919, 3.954, 5.959], [5.776, 3.847, 8.007], [0.394, 7.495, 5.861], [2.238, 0.575, 7.215], [6.264, 9.827, 5.346], [7.475, 10.479, 10.22], [7.304, 8.705, 5.974], [2.774, 1.9, 11.179], [0.854, 5.934, 9.242], [10.339, 5.544, 13.105], [8.645, 0.212, 9.135], [6.484, 5.761, 9.969], [3.542, 8.599, 10.516], [2.954, 4.711, 10.867], [7.601, 5.665, 6.057], [6.919, 4.729, 8.81], [9.897, 9.578, 11.771], [3.469, 0.53, 11.806], [7.612, 5.646, 7.679], [1.988, 7.108, 8.997], [9.173, 5.46, 5.61], [10.201, 0.073, 12.958], [2.057, 3.175, 7.598], [10.387, 9.056, 6.017], [2.666, 8.746, 12.952], [5.102, 0.3, 6.003], [6.762, 5.583, 11.556], [5.566, 8.991, 8.353], [7.885, 3.632, 9.58], [2.423, 8.251, 14.477], [7.708, 2.893, 11.039], [7.103, 7.134, 5.52], [3.901, 5.884, 10.232], [1.957, 2.213, 5.184], [9.799, 6.486, 11.946], [1.336, 4.87, 5.7], [6.145, 9.648, 9.743], [8.137, 6.408, 11.917], [1.569, 2.39, 12.079], [10.273, 6.257, 10.398], [2.702, 1.473, 9.618], [10.078, 8.049, 12.254], [3.077, 3.024, 19.091], [8.234, 4.069, 16.823], [4.374, 3.864, 17.922], [1.379, 7.24, 22.321], [5.365, 9.934, 16.823], [7.814, 9.708, 19.143], [8.379, 5.874, 23.797], [10.129, 4.575, 23.426], [4.881, 1.991, 22.324], [4.881, 5.872, 23.793], [9.749, 8.432, 18.985], [8.371, 7.332, 20.133], [10.112, 3.441, 16.85], [4.497, 8.003, 16.451], [6.627, 9.824, 23.423], [6.632, 4.578, 23.424], [3.554, 0.955, 18.082], [6.643, 0.847, 19.695], [6.628, 8.351, 22.031], [3.156, 9.287, 15.528], [1.378, 1.989, 22.326], [1.664, 1.758, 20.122], [1.378, 8.68, 23.846], [8.377, 0.622, 23.801], [2.98, 4.569, 16.469], [10.206, 1.425, 19.479], [10.127, 9.826, 23.424], [3.13, 3.101, 22.04], [10.129, 3.101, 22.038], [8.376, 8.681, 23.843], [4.882, 3.431, 23.851], [10.355, 2.507, 15.0], [10.183, 3.595, 19.04], [4.873, 7.075, 20.208], [1.19, 7.212, 20.204], [4.876, 0.622, 23.796], [10.129, 8.351, 22.034], [3.129, 8.352, 22.034], [1.929, 3.062, 17.425], [8.378, 7.239, 22.319], [3.062, 6.795, 19.421], [5.762, 7.942, 15.023], [4.878, 7.24, 22.32], [3.13, 4.575, 23.426], [0.385, 10.024, 19.22], [1.38, 5.87, 23.795], [9.879, 1.501, 17.557], [6.531, 8.081, 19.567], [6.208, 7.666, 17.71], [4.724, 1.948, 15.896], [6.365, 3.431, 16.308], [3.235, 6.874, 14.863], [8.38, 3.432, 23.851], [8.335, 1.789, 20.206], [10.126, 5.822, 21.839], [2.119, 4.841, 19.514], [8.379, 1.989, 22.326], [4.709, 1.82, 20.191], [1.378, 3.429, 23.854], [3.121, 0.573, 21.84], [10.186, 6.484, 18.227], [3.129, 5.824, 21.84], [10.125, 0.573, 21.841], [3.369, 10.401, 19.819], [4.878, 8.68, 23.847], [6.626, 0.574, 21.84], [0.155, 5.359, 19.76], [5.283, 9.769, 19.878], [1.376, 0.621, 23.798], [6.631, 5.824, 21.836], [6.632, 3.102, 22.037], [3.127, 9.827, 23.424], [7.141, 2.624, 14.742], [0.778, 4.983, 16.045], [7.017, 8.22, 13.254], [1.062, 3.849, 13.547], [5.378, 1.202, 13.574], [9.447, 8.703, 17.068], [4.258, 5.444, 13.743], [8.852, 1.505, 13.825], [10.054, 6.866, 15.833], [2.914, 3.904, 14.619], [7.464, 8.979, 16.136], [3.35, 6.448, 17.462], [7.54, 10.211, 14.376], [8.32, 7.482, 14.873], [5.751, 6.358, 12.523], [8.209, 9.628, 11.444], [0.979, 0.123, 16.15], [5.133, 4.843, 15.613], [3.016, 8.736, 18.857]]}, "structure_after_r2SCAN": {"cell_angstrom": [10.5, 10.5, 29.0], "elements": "O O O O O O O O O O Si O O Si O Si O Si Si Si O O Si O Si Si O O O O O O O O O Si Si Si Si O O O O Si Si Si Si O O O O O O Si O Si Si Si O Si Si O O O Si O O O O O O O Hf O O Hf O O O Hf Hf O Hf O Hf Hf Hf Hf O Hf O O Hf O O O Hf Hf Hf O O O O O O O O O O O O Hf Hf O Hf Hf O O O Hf O O Hf O O O O O Hf O O O O O O Hf O O Hf O O O O Hf O O Yb Yb Ba O Yb Yb Yb O Yb O O O O O Ba O O", "tags": "0000001010011001100101110011100000010111111100110101001010111010101111111112112222111122112121221122222111122212112212111111212121221221221122221111111111111111111", "positions_angstrom": [[5.554, 1.892, 6.122], [6.562, 4.452, 5.614], [10.26, 9.547, 7.56], [0.335, 1.472, 8.679], [4.855, 10.169, 7.487], [3.696, 0.195, 5.146], [8.981, 2.606, 11.911], [0.95, 10.071, 5.233], [0.978, 8.123, 14.865], [6.982, 8.707, 7.588], [5.445, 3.518, 6.417], [5.304, 9.347, 12.447], [3.778, 3.266, 11.009], [2.313, 3.588, 6.05], [0.058, 5.784, 7.825], [3.524, 7.298, 9.536], [2.593, 5.213, 12.293], [0.138, 5.9, 6.211], [1.889, 1.726, 8.282], [5.047, 1.047, 16.976], [4.656, 7.613, 8.392], [1.701, 4.626, 9.794], [3.812, 9.397, 11.889], [6.942, 1.44, 10.793], [2.177, 0.62, 5.606], [10.296, 10.442, 8.888], [6.758, 3.98, 11.813], [6.4, 1.738, 17.705], [0.229, 9.801, 10.322], [8.821, 9.131, 5.529], [3.919, 3.954, 5.959], [5.776, 3.847, 8.007], [0.394, 7.495, 5.861], [2.238, 0.575, 7.215], [6.264, 9.827, 5.346], [7.487, 10.487, 10.205], [7.304, 8.705, 5.974], [2.797, 1.9, 11.17], [0.878, 5.928, 9.223], [10.379, 5.603, 13.136], [8.647, 0.22, 9.116], [6.512, 5.778, 9.955], [3.564, 8.605, 10.492], [2.974, 4.701, 10.82], [7.601, 5.665, 6.057], [6.919, 4.729, 8.81], [9.933, 9.601, 11.767], [3.482, 0.528, 11.791], [7.612, 5.646, 7.679], [2.007, 7.101, 8.973], [9.173, 5.46, 5.61], [10.26, 0.088, 12.961], [2.057, 3.175, 7.598], [10.387, 9.056, 6.017], [2.737, 8.714, 12.915], [5.102, 0.3, 6.003], [6.825, 5.598, 11.53], [5.566, 8.991, 8.353], [7.908, 3.631, 9.532], [2.504, 8.217, 14.436], [7.735, 2.896, 10.983], [7.103, 7.134, 5.52], [3.928, 5.876, 10.204], [1.957, 2.213, 5.184], [9.85, 6.509, 11.94], [1.336, 4.87, 5.7], [6.165, 9.646, 9.738], [8.201, 6.399, 11.881], [1.616, 2.409, 12.094], [10.335, 6.256, 10.407], [2.709, 1.475, 9.613], [10.104, 8.073, 12.236], [3.235, 3.11, 18.95], [8.384, 4.172, 16.663], [4.539, 3.951, 17.806], [1.556, 7.335, 22.145], [5.462, 10.022, 16.703], [7.958, 9.795, 18.956], [8.556, 5.97, 23.621], [10.306, 4.67, 23.25], [5.058, 2.086, 22.148], [5.058, 5.967, 23.617], [9.858, 8.56, 18.792], [8.531, 7.453, 19.99], [10.243, 3.513, 16.726], [4.603, 8.09, 16.385], [6.804, 9.919, 23.247], [6.809, 4.674, 23.248], [3.709, 1.065, 17.969], [6.808, 0.94, 19.53], [6.805, 8.446, 21.855], [3.198, 9.284, 15.481], [1.555, 2.084, 22.149], [1.821, 1.859, 19.978], [1.555, 8.775, 23.67], [8.554, 0.717, 23.624], [3.122, 4.652, 16.356], [10.379, 1.533, 19.326], [10.304, 9.921, 23.248], [3.307, 3.196, 21.864], [10.306, 3.196, 21.862], [8.553, 8.776, 23.667], [5.06, 3.526, 23.674], [10.447, 2.572, 14.894], [10.336, 3.707, 18.888], [5.05, 7.168, 20.065], [1.37, 7.288, 20.053], [5.053, 0.717, 23.62], [10.306, 8.446, 21.858], [3.306, 8.448, 21.858], [2.089, 3.154, 17.313], [8.556, 7.334, 22.143], [3.235, 6.86, 19.306], [5.829, 8.05, 14.938], [5.055, 7.335, 22.143], [3.307, 4.67, 23.25], [0.503, 10.12, 19.066], [1.557, 5.966, 23.618], [10.041, 1.586, 17.421], [6.684, 8.184, 19.438], [6.35, 7.776, 17.596], [4.846, 2.055, 15.768], [6.492, 3.523, 16.188], [3.336, 6.856, 14.815], [8.557, 3.527, 23.674], [8.502, 1.871, 20.043], [10.303, 5.918, 21.662], [2.265, 4.937, 19.351], [8.556, 2.084, 22.15], [4.902, 1.91, 20.044], [1.555, 3.524, 23.678], [3.298, 0.668, 21.663], [10.309, 6.605, 18.076], [3.306, 5.919, 21.664], [10.302, 0.668, 21.665], [3.547, 10.483, 19.663], [5.056, 8.775, 23.671], [6.803, 0.669, 21.664], [0.309, 5.478, 19.589], [5.454, 9.87, 19.741], [1.553, 0.716, 23.622], [6.808, 5.919, 21.66], [6.809, 3.197, 21.861], [3.304, 9.922, 23.248], [7.24, 2.704, 14.627], [0.904, 5.03, 15.929], [7.073, 8.266, 13.174], [1.149, 3.926, 13.528], [5.464, 1.283, 13.451], [9.559, 8.803, 16.888], [4.329, 5.455, 13.63], [8.908, 1.576, 13.753], [10.073, 6.862, 15.69], [3.02, 3.935, 14.535], [7.546, 9.087, 16.035], [3.536, 6.508, 17.375], [7.6, 10.3, 14.278], [8.356, 7.572, 14.783], [5.821, 6.412, 12.467], [8.247, 9.661, 11.434], [0.989, 0.145, 15.876], [5.251, 4.892, 15.472], [3.228, 8.804, 18.732]]}, "run_times": ["melt and quench of 2 cells with the learned potential PET-MAD, 64 runs (163 atoms): 3,443 to 9,035 s each on 4 vCPUs (AMD EPYC, Intel Xeon).", "r²SCAN relaxation in VASP, 128 runs (163 atoms): 1,469 to 5,126 s each on 16 vCPUs (AMD EPYC, Intel Xeon).", "HSE06 single point in VASP, 4 runs (163 atoms): 1,320 to 2,649 s each on 16 vCPUs (AMD EPYC, Intel Xeon)."]}